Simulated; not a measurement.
{"formula": "C24H28N4O4", "space_group": "P-1", "property": "band gap", "method": {"name": "HSE06, without phonons or spin–orbit coupling, but for the values that name the coupling", "program": "dft", "known_error": ""}, "notes": ["Coordinates of k are in the reciprocal axes of the conventional cell."], "caution": "The crystal's structure or ground state is in some doubt; see the notes after the results.", "values": {"band_gap_eV": 3.75, "gap_type": "indirect, but nearly direct", "valence_top_at": "zone-boundary point k = (0, 0.5, 0)", "conduction_bottom_at": "Γ", "least_direct_gap_eV": 3.76, "least_direct_gap_at": "zone-boundary point k = (0, 0.5, 0)", "band_gap_with_spin_orbit_eV": 3.74}, "structure": {"cell": {"a": 6.068, "b": 9.329, "c": 9.497, "alpha": 86.59, "beta": 72.22, "gamma": 86.2}, "sites": [["C", "2i", 0.0161, 0.4715, 0.1921], ["C", "2i", 0.0428, 0.7724, 0.5403], ["C", "2i", 0.0659, 0.793, 0.3826], ["C", "2i", 0.06, 0.3105, 0.2144], ["C", "2i", 0.094, 0.1367, 0.8171], ["C", "2i", 0.1226, 0.1589, 0.6667], ["C", "2i", 0.1214, 0.8366, 0.0796], ["C", "2i", 0.1742, 0.2668, 0.3363], ["C", "2i", 0.2815, 0.7644, 0.2776], ["C", "2i", 0.3085, 0.7861, 0.1277], ["C", "2i", 0.3045, 0.3853, 0.3755], ["C", "2i", 0.3317, 0.1315, 0.2876], ["H", "2i", 0.115, 0.4829, 0.7133], ["H", "2i", 0.1428, 0.853, 0.9623], ["H", "2i", 0.1594, 0.266, 0.1087], ["H", "2i", 0.1779, 0.5257, 0.1676], ["H", "2i", 0.1893, 0.478, 0.4192], ["H", "2i", 0.2415, 0.0983, 0.8531], ["H", "2i", 0.2392, 0.0536, 0.2491], ["H", "2i", 0.2915, 0.1365, 0.5885], ["H", "2i", 0.3868, 0.3447, 0.4582], ["H", "2i", 0.3924, 0.0806, 0.3761], ["H", "2i", 0.4266, 0.7223, 0.3141], ["H", "2i", 0.4419, 0.4214, 0.2782], ["H", "2i", 0.475, 0.7591, 0.0487], ["H", "2i", 0.4843, 0.1616, 0.1975], ["O", "2i", 0.1589, 0.7586, 0.7382], ["O", "2i", 0.2862, 0.4606, 0.916], ["N", "2i", 0.0752, 0.4962, 0.9337], ["N", "2i", 0.2185, 0.7888, 0.5852]], "relaxed_in": "r²SCAN+rVV10", "starting_structure": "a measured one from the Crystallography Open Database"}, "ground_state": {"method": "r²SCAN+rVV10", "program": "dft", "energy_above_hull_meV_per_atom": 297, "band_gap_eV": 2.81, "magnetic_order": "none"}, "notes_on_the_results": {"notes": ["The gap with spin–orbit coupling is HSE06's, less the 0.01 eV that the coupling takes from the gap in r²SCAN on this structure.", "The remaining notes are on the crystal's structure and ground state.", "Its volume ends 8% smaller than in the measured structure from which it began. The calculation leaves out thermal and zero-point expansion.", "Another structure of this formula, a measured one (COD 2231669) in space group C2/c, made of separate C₆H₇ON molecules, lies 154 meV per atom below the crystal."]}, "run_times": {"this_property": ["HSE06 single point with band energies (60 atoms, 24 k-points, bands at 4 k-points): 27 s on 32 vCPUs (Intel Xeon).", "r²SCAN single point, 2 runs (60 atoms): 8 s (24 k-points) and 13 s (72 k-points) on 16 vCPUs (AMD EPYC).", "r²SCAN single point with band energies, 2 runs (60 atoms, 24 k-points): 8 s (bands at 15 k-points) and 19 s (bands at 85 k-points) on 16 vCPUs (AMD EPYC).", "r²SCAN+SOC single point with band energies (60 atoms, 24 k-points, with a search for the band edges over many further k-points): 22 s on 16 vCPUs (AMD EPYC).", "Together these used 33 vCPU-minutes.", "Of these, the runs added for a study of the band edges with spin–orbit coupling (methods run: r²SCAN, r²SCAN+SOC) used 19 vCPU-minutes.", "A calculation may also rest on runs that weren't added for it."]}}